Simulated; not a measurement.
{"formula": "Pd2HfAl", "space_group": "Fm-3m", "property": "sound speeds, the Debye temperature, and rough estimates of the thermal conductivity", "method": {"name": "Christoffel's equation for sound, starting from the crystal as relaxed in r²SCAN", "program": "dft", "run_in": "r²SCAN", "by_quantity": ["Debye temperature, longitudinal speed of sound, transverse speed of sound: r²SCAN, from the elastic constants"], "in_general": "The elastic constants, from strained cells in the ground state's own method, give the speeds and the Debye temperature. Cahill's model gives the conductivity of a glass, and Slack's formula a rough one for the crystal, with no scattering calculated and the anharmonicity guessed from Poisson's ratio. In our test on 51 measured crystals, with r²SCAN's elastic constants, Slack's was typically off by a factor of 2.6, either way. The ground state's own program gives the stresses. Our own scripts fit the elastic constants to them, and apply the published formulas."}, "caution": "Some of these results are doubtful; see the notes after them.", "structure": {"cell": {"a": 6.386}, "sites": [["Pd", "8c", 0.25, 0.25, 0.25], ["Hf", "4a", 0, 0, 0], ["Al", "4b", 0.5, 0.5, 0.5]], "relaxed_in": "r²SCAN", "starting_structure": "a calculated one from the Materials Project"}, "values": {"longitudinal_sound_speed_of_a_polycrystal_in_km/s": 4.32, "shear_sound_speed_of_a_polycrystal_in_km/s": 1.45, "Debye_mean_of_the_sound_speeds_in_km/s": 1.65, "highest_sound_speed_in_any_direction_in_km/s": 4.37, "lowest_sound_speed_in_any_direction_in_km/s": 1.31, "acoustic_impedance_of_a_polycrystal_in_MRayl": 46.1, "Debye_temperature_from_the_elastic_constants_in_K": 194, "least_lattice_thermal_conductivity_at_300_K_by_Cahill's_model_in_W/(m_K)": 0.58, "lattice_thermal_conductivity_at_300_K_by_Slack's_formula_in_W/(m_K)": null}, "notes_on_the_results": {"notes": ["Sound, from the elastic constants by the DFT code's r²SCAN: in a polycrystal 4.32 km/s lengthwise and 1.45 in shear, from a bulk modulus of 169 GPa, a shear modulus of 22.4 GPa and a density of 10.67 g/cm³. Its acoustic impedance is 46.1 MRayl.", "The three waves' speeds in km/s are 4.26, 1.55 and 1.55 along a. Over all directions they range from 1.31 to 4.37.", "Debye temperature: 194 K, from a mean speed of 1.65 km/s, which is over the single crystal's directions and weights the slowest waves most.", "Cahill's model gives 0.58 W/(m K) at 300 K for the conductivity that its lattice would have as a glass, which is roughly the least that it could have.", "In r²SCAN it is a metal, whose electrons carry and scatter heat, so Slack's estimate is left out.", "A strain moves atoms by up to 0.07 Å, so a constant may depend on the strain's size."]}, "run_times": {"this_calculation": ["r²SCAN relaxation in a fixed cell for the elastic constants, 2 runs (4 atoms, 16×16×16 k-mesh, 5 steps): 52 to 64 s each on 16 vCPUs (AMD EPYC).", "r²SCAN relaxation in a fixed cell for the elastic constants (4 atoms, 16×16×16 k-mesh, 1 step): 13 s on 4 vCPUs (AMD EPYC).", "r²SCAN single point for the elastic constants (4 atoms, 16×16×16 k-mesh): 6 s on 4 vCPUs (AMD EPYC).", "Together these used 32 vCPU-minutes."]}}